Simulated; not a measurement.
{"material": "amorphous SiO₂/largely crystalline HfO₂ with an oxide layer of 75% Ge and 25% Sc", "family": "dipole layers between amorphous silica and largely crystalline hafnia", "design": {"dopant": "Ge", "codopant": "Sc", "share": 25}, "added_cations_1e14_per_cm2": {"Ge": 5.44, "Sc": 1.81}, "method": "Learned potentials made this structure. NEP89 quenched the two films, and PET-MAD relaxed them, and then, with every mass set to 25 u, melted the middle of the stack at 5000 K, held it at 3200 K for 4.5 ps, cooled it to 1400 K in 9 ps and then to 100 K, and relaxed it. r²SCAN at 500 eV (PAW, Γ point, dipole correction) then relaxed it for up to 12 steps, towards 0.12 eV/Å. Atoms tagged 0 stayed where the potentials put them, and those tagged 2 moved as one body. The undoped stacks' and crystalline oxides' values were calculated beforehand in the DFT code, with the same PAW files. A threshold shift is the vacuum step of a blank, which is the same stack with a layer of HfO₂, less this stack's.", "check_against_measurements": "This method missed its check: for six elements, differences between mean shifts were 0.32 V off, where 0.25 was allowed and predicting no change gives 0.44. That supports a large change's direction, and not its size. The other quantities are unchecked. No measured shift was compared for Ge. Measured with Sc alone, in other stacks: −0.05 V for a whole film of its oxide, with fixed charge taken out (Adachi et al., ECS Transactions 11(4), 157, 2007).", "limits": "There is no silicon channel, gate metal or fixed charge, and the layer was put at the interface by hand. The potentials have no explicit long-range electrostatics. PET-MAD's energies favour large dipoles more than r²SCAN's do, so it probably exaggerates differences between layers. The slab's free faces can set its gap. The melt's height is fixed by an assumed volume for each oxide, which the added thickness mostly repeats.", "note": "This is one small glass. Its step scatters from glass to glass by 0.6 to 1.2 V, depending on the layer, so only the mean of many is a prediction. A state's shares are as the DFT code divides it among the atoms, and another division would give other shares.", "zero_of_the_shifts": "The blank only adds HfO₂ to HfO₂, which should shift nothing, yet its vacuum step lies 0.26 ± 0.05 V from that of the stack with no layer, for an unknown cause. So the zero of these shifts is unsure by about that much, and those from the blank were mostly more negative than the measured ones. This layer's mean shift is negative from the blank and positive from the stack with no layer, so the calculation doesn't show which way it moves a threshold.", "threshold_shift_of_all_cells_V": {"mean": -0.176, "standard_error": 0.079, "cells": 125, "mean_from_the_stack_with_no_layer": 0.093}, "r2SCAN": {"vacuum_step_hafnia_less_silica_eV": -0.639, "slab_gap_eV": 3.974, "highest_filled_state_shares": {"Si": 0.0, "O": 0.95, "Hf": 0.05, "Ge": 0.0, "Sc": 0.0}, "lowest_empty_state_shares": {"Si": 0.07, "O": 0.57, "Hf": 0.09, "Ge": 0.17, "Sc": 0.1}, "threshold_shift_V": -0.962, "largest_force_left_eV_per_angstrom": 0.094, "dopants": {"Ge": {"effective_coordination_number": 4.04, "oxygen_bond_angstrom": 1.762, "share_of_its_oxygens_on_Si": 0.38, "share_of_its_oxygens_on_Hf": 0.54}, "Sc": {"effective_coordination_number": 4.42, "oxygen_bond_angstrom": 2.045, "share_of_its_oxygens_on_Si": 0.22, "share_of_its_oxygens_on_Hf": 0.78}}, "Si_O_Si_bridges": 42, "oxygens_on_one_Si": 12, "O_O_bonds": 0}, "structure_from_the_learned_potentials": {"cell_angstrom": [10.5, 10.5, 29.0], "elements": "Si Si Si Si O Si O O O O O O O O Si O Si O O O O Si Si O Si O Si Si O Si O Si O O Si O O Si Si O Si O O O Si O Si O O O O O O O O Si O O O Si O O O O O O Si O O O Si O O O O Hf Hf Hf O O Hf O Hf O Hf O O Hf O O Hf Hf O O Hf Hf O O Hf Hf O O O O Hf O O Hf O Hf O O Hf O O O O O O O Hf O O O O Hf Hf O O O O O Hf Hf O O O O O O O O Hf Hf O O Ge O O O Sc O Ge O O O Ge O Sc O Ge O Ge O Ge O O", "tags": "10110101010010101001100110010000001010010001110011011111001011010101111012222222211112211112212111111122111221212121221211121121221112221212222211111111111111111111111", "positions_angstrom": [[4.246, 1.189, 10.918], [0.029, 0.477, 6.249], [4.471, 2.032, 15.095], [1.42, 1.212, 9.926], [0.359, 4.674, 5.61], [8.405, 2.961, 11.507], [9.82, 3.483, 7.632], [8.056, 7.618, 16.346], [0.684, 6.24, 7.819], [9.672, 9.337, 12.036], [0.181, 1.954, 5.597], [3.672, 9.9, 7.901], [10.032, 7.59, 10.031], [10.15, 7.222, 5.621], [4.346, 3.954, 9.498], [7.643, 7.976, 5.698], [10.281, 6.2, 9.186], [6.54, 6.491, 7.497], [8.519, 3.264, 5.329], [0.789, 2.648, 10.369], [2.507, 4.68, 14.747], [5.299, 6.483, 8.508], [2.772, 0.63, 7.3], [0.615, 2.979, 13.789], [8.676, 10.486, 11.476], [7.267, 3.893, 7.551], [9.726, 9.904, 8.77], [2.101, 3.555, 13.655], [4.418, 3.445, 8.0], [9.18, 8.419, 6.125], [9.658, 9.838, 5.449], [4.358, 3.107, 6.43], [4.987, 6.878, 5.418], [2.139, 1.494, 8.528], [1.536, 4.076, 10.649], [1.559, 10.446, 6.457], [3.57, 7.516, 13.098], [0.732, 6.16, 6.189], [6.57, 6.749, 5.908], [5.201, 7.992, 9.122], [3.713, 6.039, 6.081], [9.44, 8.628, 7.744], [3.912, 6.239, 7.685], [4.679, 2.682, 10.451], [4.171, 9.226, 9.327], [3.13, 2.26, 14.039], [8.556, 4.02, 8.506], [9.779, 0.637, 7.693], [4.743, 0.906, 12.438], [8.896, 6.889, 12.409], [2.232, 6.563, 5.688], [9.203, 1.527, 11.679], [5.322, 5.275, 9.624], [6.884, 2.692, 11.996], [8.372, 3.28, 9.921], [10.014, 7.786, 11.674], [7.074, 5.351, 5.258], [8.817, 5.601, 8.829], [8.897, 4.183, 12.459], [9.993, 3.36, 6.02], [0.468, 5.219, 10.292], [2.642, 1.035, 10.974], [3.708, 4.437, 5.733], [0.54, 10.343, 9.727], [3.584, 1.677, 6.341], [2.169, 4.117, 12.161], [7.146, 3.866, 5.926], [2.816, 4.382, 9.74], [1.017, 7.38, 12.126], [8.514, 10.121, 9.871], [3.309, 4.508, 16.218], [5.812, 2.971, 5.696], [7.806, 8.049, 19.734], [0.749, 6.616, 23.689], [7.753, 6.615, 23.682], [4.252, 10.497, 22.212], [6.001, 2.661, 23.312], [7.752, 10.498, 22.213], [6.002, 4.132, 21.919], [9.504, 6.66, 21.726], [9.501, 2.661, 23.319], [5.895, 9.027, 18.289], [6.264, 6.608, 16.003], [2.186, 10.228, 17.897], [1.252, 8.492, 17.647], [6.003, 6.659, 21.726], [9.502, 4.132, 21.928], [2.393, 0.074, 14.451], [9.538, 5.513, 14.876], [4.203, 8.331, 20.241], [4.186, 9.587, 17.196], [7.752, 5.246, 22.209], [7.748, 3.809, 23.739], [4.219, 3.157, 16.199], [0.752, 5.248, 22.215], [8.193, 2.154, 16.817], [0.761, 0.09, 20.113], [9.803, 8.422, 18.299], [7.994, 9.502, 18.279], [2.47, 1.0, 19.43], [6.217, 6.172, 18.024], [6.89, 0.777, 17.516], [2.498, 1.412, 21.729], [2.501, 9.385, 21.928], [9.748, 1.419, 19.599], [3.19, 7.778, 17.896], [2.259, 4.589, 17.397], [0.75, 10.499, 22.215], [6.004, 1.409, 21.729], [5.876, 7.347, 19.702], [2.498, 6.663, 21.731], [5.816, 3.09, 19.269], [4.252, 5.247, 22.21], [10.21, 3.014, 16.609], [4.253, 6.614, 23.685], [4.214, 0.41, 20.258], [9.501, 9.383, 21.923], [4.252, 3.806, 23.737], [1.279, 7.563, 19.496], [6.002, 9.381, 21.922], [5.837, 1.165, 19.341], [7.798, 0.281, 19.956], [7.879, 5.516, 20.104], [0.751, 1.366, 23.69], [4.154, 0.484, 15.468], [9.594, 6.782, 19.638], [2.502, 2.66, 23.315], [2.558, 9.002, 15.671], [7.75, 9.057, 23.74], [0.748, 9.058, 23.74], [7.241, 3.892, 16.718], [2.037, 9.792, 12.755], [7.107, 4.38, 18.636], [2.5, 7.911, 23.316], [4.252, 9.056, 23.739], [0.752, 3.809, 23.742], [6.917, 5.865, 14.238], [7.752, 1.366, 23.688], [0.409, 5.218, 20.013], [4.251, 1.364, 23.684], [2.502, 4.133, 21.926], [9.501, 1.412, 21.732], [6.002, 7.909, 23.312], [9.501, 7.91, 23.312], [7.32, 10.434, 12.422], [5.97, 2.038, 14.491], [2.978, 7.134, 19.869], [2.998, 8.628, 10.318], [4.335, 5.741, 15.993], [4.9, 0.004, 10.028], [0.514, 4.167, 18.256], [8.688, 1.699, 14.916], [2.503, 8.304, 11.98], [9.389, 0.528, 17.853], [9.513, 5.697, 17.797], [4.26, 0.972, 18.025], [10.358, 2.136, 15.102], [4.178, 5.797, 19.988], [3.331, 7.274, 15.002], [0.798, 0.691, 15.295], [8.467, 5.568, 13.48], [0.61, 7.339, 16.11], [9.529, 6.614, 16.254], [5.085, 8.178, 15.717], [6.375, 1.327, 12.917], [1.038, 2.438, 19.163], [8.708, 3.001, 18.81]]}, "structure_after_r2SCAN": {"cell_angstrom": [10.5, 10.5, 29.0], "elements": "Si Si Si Si O Si O O O O O O O O Si O Si O O O O Si Si O Si O Si Si O Si O Si O O Si O O Si Si O Si O O O Si O Si O O O O O O O O Si O O O Si O O O O O O Si O O O Si O O O O Hf Hf Hf O O Hf O Hf O Hf O O Hf O O Hf Hf O O Hf Hf O O Hf Hf O O O O Hf O O Hf O Hf O O Hf O O O O O O O Hf O O O O Hf Hf O O O O O Hf Hf O O O O O O O O Hf Hf O O Ge O O O Sc O Ge O O O Ge O Sc O Ge O Ge O Ge O O", "tags": "10110101010010101001100110010000001010010001110011011111001011010101111012222222211112211112212111111122111221212121221211121121221112221212222211111111111111111111111", "positions_angstrom": [[4.273, 1.169, 10.903], [0.029, 0.477, 6.249], [4.56, 1.919, 15.052], [1.436, 1.19, 9.931], [0.359, 4.674, 5.61], [8.466, 2.866, 11.454], [9.82, 3.483, 7.632], [8.232, 7.488, 16.216], [0.684, 6.24, 7.819], [9.731, 9.265, 12.028], [0.181, 1.954, 5.597], [3.672, 9.9, 7.901], [10.099, 7.576, 10.003], [10.15, 7.222, 5.621], [4.349, 3.951, 9.497], [7.643, 7.976, 5.698], [10.296, 6.174, 9.185], [6.54, 6.491, 7.497], [8.519, 3.264, 5.329], [0.803, 2.622, 10.376], [2.578, 4.55, 14.697], [5.299, 6.483, 8.508], [2.772, 0.63, 7.3], [0.725, 2.8, 13.641], [8.721, 10.4, 11.474], [7.267, 3.893, 7.551], [9.726, 9.904, 8.77], [2.19, 3.437, 13.592], [4.418, 3.445, 8.0], [9.18, 8.419, 6.125], [9.658, 9.838, 5.449], [4.358, 3.107, 6.43], [4.987, 6.878, 5.418], [2.139, 1.494, 8.528], [1.555, 4.048, 10.638], [1.559, 10.446, 6.457], [3.677, 7.308, 12.952], [0.732, 6.16, 6.189], [6.57, 6.749, 5.908], [5.246, 8.001, 9.093], [3.713, 6.039, 6.081], [9.44, 8.628, 7.744], [3.912, 6.239, 7.685], [4.684, 2.674, 10.447], [4.192, 9.21, 9.302], [3.221, 2.15, 13.99], [8.556, 4.02, 8.506], [9.779, 0.637, 7.693], [4.812, 0.855, 12.399], [8.952, 6.792, 12.31], [2.232, 6.563, 5.688], [9.257, 1.436, 11.627], [5.322, 5.274, 9.622], [6.944, 2.595, 11.935], [8.394, 3.219, 9.881], [10.082, 7.722, 11.645], [7.074, 5.351, 5.258], [8.817, 5.601, 8.829], [8.998, 4.069, 12.388], [9.993, 3.36, 6.02], [0.47, 5.176, 10.281], [2.667, 1.008, 10.968], [3.708, 4.437, 5.733], [0.548, 10.331, 9.715], [3.584, 1.677, 6.341], [2.245, 4.073, 12.123], [7.146, 3.866, 5.926], [2.815, 4.373, 9.707], [1.073, 7.297, 12.099], [8.519, 10.06, 9.872], [3.421, 4.408, 16.143], [5.812, 2.971, 5.696], [8.012, 7.893, 19.567], [0.97, 6.458, 23.518], [7.974, 6.458, 23.511], [4.473, 10.339, 22.04], [6.222, 2.503, 23.141], [7.973, 10.341, 22.042], [6.223, 3.974, 21.748], [9.725, 6.502, 21.555], [9.722, 2.503, 23.148], [6.094, 8.857, 18.131], [6.427, 6.474, 15.894], [2.412, 10.087, 17.745], [1.456, 8.36, 17.496], [6.224, 6.502, 21.555], [9.723, 3.974, 21.757], [2.536, -0.065, 14.353], [9.704, 5.403, 14.728], [4.399, 8.152, 20.076], [4.383, 9.439, 17.065], [7.973, 5.089, 22.038], [7.969, 3.651, 23.568], [4.262, 3.014, 16.17], [0.973, 5.091, 22.044], [8.362, 1.992, 16.681], [0.983, -0.061, 19.937], [10.01, 8.275, 18.144], [8.192, 9.316, 18.1], [2.689, 0.878, 19.272], [6.414, 6.004, 17.884], [7.082, 0.61, 17.37], [2.719, 1.254, 21.558], [2.722, 9.227, 21.757], [9.957, 1.238, 19.427], [3.38, 7.616, 17.726], [2.394, 4.569, 17.325], [0.971, 10.341, 22.044], [6.224, 1.251, 21.558], [6.078, 7.192, 19.554], [2.719, 6.505, 21.56], [6.052, 2.909, 19.132], [4.473, 5.09, 22.039], [10.389, 2.831, 16.428], [4.474, 6.456, 23.514], [4.425, 0.227, 20.086], [9.722, 9.225, 21.752], [4.474, 3.648, 23.566], [1.479, 7.393, 19.329], [6.224, 9.223, 21.751], [6.06, 0.99, 19.208], [8.019, 0.114, 19.793], [8.094, 5.363, 19.938], [0.972, 1.208, 23.519], [4.301, 0.35, 15.357], [9.807, 6.639, 19.481], [2.722, 2.503, 23.144], [2.726, 8.853, 15.535], [7.971, 8.9, 23.568], [0.97, 8.901, 23.569], [7.421, 3.733, 16.577], [2.223, 9.657, 12.66], [7.312, 4.219, 18.491], [2.721, 7.753, 23.145], [4.473, 8.898, 23.568], [0.973, 3.651, 23.571], [7.039, 5.718, 14.132], [7.973, 1.208, 23.517], [0.597, 5.056, 19.85], [4.472, 1.206, 23.513], [2.723, 3.976, 21.755], [9.722, 1.254, 21.561], [6.223, 7.752, 23.141], [9.722, 7.752, 23.141], [7.374, 10.348, 12.417], [6.059, 1.981, 14.453], [3.181, 6.947, 19.691], [3.016, 8.552, 10.236], [4.509, 5.574, 15.843], [4.916, -0.011, 10.001], [0.648, 4.006, 18.12], [8.793, 1.536, 14.755], [2.595, 8.145, 11.899], [9.577, 0.366, 17.679], [9.686, 5.558, 17.638], [4.488, 0.836, 17.871], [10.473, 1.934, 14.938], [4.391, 5.616, 19.811], [3.501, 7.126, 14.88], [0.884, 0.474, 15.126], [8.584, 5.46, 13.384], [0.782, 7.226, 15.947], [9.713, 6.49, 16.111], [5.251, 8.031, 15.568], [6.448, 1.253, 12.893], [1.228, 2.281, 18.988], [8.943, 2.859, 18.642]]}, "run_times": ["melt and quench of 2 cells with the learned potential PET-MAD, 64 runs (167 atoms): 2,068 to 11,118 s each on 4 vCPUs (AMD EPYC, Intel Xeon).", "r²SCAN relaxation, 128 runs (167 atoms): 99 to 1,210 s each on 16 vCPUs (AMD EPYC, Intel Xeon).", "HSE06 single point, 4 runs (167 atoms): 429 to 736 s each on 16 vCPUs (AMD EPYC)."]}